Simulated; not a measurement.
{"formula": "Nb2Se2S", "space_group": "P2_1/m", "property": "optical response and colour of a metal", "method": {"name": "r²SCAN", "program": "dft", "known_error": "In our tests on 21 metals, its reflectance near 633 nm missed the measured one by 4 percentage points in the median, but by 19 to 28 in copper, TiN and AuAl₂, and in an earlier test by 38 in VN."}, "notes": ["The spectrum is that of independent particles, without local fields or spin–orbit coupling. The free electrons' damping isn't calculated, but taken as 0.1 eV. The transitions between bands are smeared by 0.1 eV, and their lifetimes, which would smooth peaks and dips, are left out.", "A reflectance is a flat surface's at normal incidence, and the colour is that of its mirror reflection in daylight. They and ε are means over polarisations. The film is free-standing and has that mean ε, and the sunlight is AM1.5G. The sphere is far smaller than the wavelength, and a value for a range is a mean over photon energy.", "The lowest plasmon is taken as the first energy at which ε₁ rises through zero with an ε₂ under 2, or under 5 if that zero is sharp. The strongest peak of energy loss can lie far higher. Over 8 eV ε₁ often grazes zero, so the plasmon can be many eV wide, and another zero could have counted. Its energy hasn't been tested against measurement."], "values": {"unscreened_plasma_energy_of_free_electrons_eV": 1.92, "least_unscreened_plasma_energy_over_polarisations_eV": 1.03, "polarisation_of_plasmon_and_onset": "in the direction in which the crystal conducts best", "lowest_plasmon_eV": 21.09, "interband_onset_eV": null, "reflectance_percent": {"450 nm": 37, "550 nm": 37, "633 nm": 38, "650 nm": 38}, "permittivity_at_633_nm": {"ε1": 10, "ε2": 9.4}, "interband_ε2": {"0.5 eV": 38, "0.75 eV": 23, "1 eV": 15, "1.25 eV": 9.4, "1.5 eV": 7.0, "2 eV": 9.8, "3 eV": 11, "5 eV": 11}, "colour_CIELAB": {"L*": 68, "a*": 2, "b*": 1, "C*": 2}, "sunlight_absorbed_by_an_opaque_piece_percent": 59, "daylight_through_a_10_nm_film_percent": 38, "width_of_hyperbolic_range_eV": 0.0, "absorption_of_a_small_sphere_in_water_um2_per_um3": {"400 to 700 nm": 11, "700 to 1350 nm": 6.7}, "mean_interband_ε2_from_800_to_2500_nm": 16}, "structure": {"cell": {"a": 6.5, "b": 3.446, "c": 9.177, "beta": 104.91}, "sites": [["Nb", "2e", 0.1197, 0.25, 0.1367], ["Nb", "2e", 0.3251, 0.25, 0.5085], ["Se", "2e", 0.7263, 0.25, 0.0131], ["Se", "2e", 0.9706, 0.25, 0.6572], ["S", "2e", 0.5113, 0.25, 0.3082]], "relaxed_in": "r²SCAN", "starting_structure": "a calculated one, made by putting other elements into a structure from the Materials Project or the Crystallography Open Database and relaxing it with the learned potential PET-OMat"}, "ground_state": {"method": "r²SCAN", "program": "dft", "energy_above_hull_meV_per_atom": 38, "magnetic_order": "none"}, "notes_on_the_results": {"notes": ["The free electrons' plasma energy is 1.92 eV (2.6 along b, 1.9 at 42° from c and 1.0 at 27° from a). The plasmon is given for light polarised in the direction in which the crystal conducts best. That polarisation's ε₁ first rises through zero at 1.43 eV, but with an ε₂ of 10 that is too damped to count as a plasmon. The lowest zero that is sharp, or has little loss, is the plasmon at 21.09 eV.", "Up to 8 eV, the mean ε₂ of the transitions between bands has a local peak of 11 at 5.1 eV. For light polarised in the direction in which the crystal conducts best, the ε₂ of the transitions between bands is already over 1 at 0.3 eV, the lowest energy that is looked at, so no onset is given. A clear window, in which it stays under 1 just above the plasmon, is looked for only where the plasmon lies under 5 eV.", "At 633 nm, depending on the polarisation, the reflectance runs from 37 to 39%, a contrast of 2 points.", "Between 0.5 and 5 eV, a small sphere of it in water absorbs with its most prominent peak at 1.41 eV, where its cross-section for each volume is 8.4 μm² per μm³ and ε is −0.42 + 10i for the polarisation that absorbs most. By 5 eV that cross-section has risen further, to 36. The sphere's plasmon needs ε₁ near −3.5 and a small ε₂.", "From 5.43 eV to 6.75 eV, ε₁ is negative for one polarisation and positive for another, and that is the widest of several such stretches. But to count as hyperbolic it has to be larger in size than ε₂ in both, and no such range is 0.05 eV wide. Within that stretch it comes nearest at 6.21 eV, where ε is −1.3 + 9.4i at 6° from a and 1.4 + 9.9i nearly perpendicular to the ab plane."]}, "run_times": {"this_property": ["r²SCAN single point with independent-particle optics (10 atoms, 320 k-points, 160-point k-mesh for the optics, 143 bands, k·p interpolation between the k-points): 35 s on 16 vCPUs (AMD EPYC)."]}}